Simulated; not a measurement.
{"formula": "CoTc2O8", "space_group": "P-3m1", "property": "lattice thermal conductivity", "of": {"temperature_K": 300}, "method": {"name": "harmonic phonons by finite displacements in r²SCAN+U+rVV10", "program": "Our DFT code for the forces and phonopy 4.13 for the interpolation, with our own scripts for the force constants and sums", "known_error": "In our tests of r²SCAN, 11 of 136 crystals with a measured structure had an imaginary mode, and in 7 crystals whose lowest mode was at 20i to 73i cm⁻¹, VASP's lay within 9 cm⁻¹ of it."}, "notes": ["The remaining notes are on the crystal's structure and ground state.", "In our tests on oxides, the gap in r²SCAN with a U missed measured ones by 0.5 eV on average, and was about as often too wide as too narrow.", "r²SCAN+U+rVV10 can choose the wrong magnetic order, or give one to a crystal that really has none."], "caution": "Some of these results are doubtful; see the notes after them.", "values": {"conductivity_W_per_m_K": null}, "structure": {"cell": {"a": 5.711, "c": 5.859}, "sites": [["Co", "1a", 0, 0, 0], ["Tc", "2d", "1/3", "2/3", 0.2927], ["O", "2d", "1/3", "2/3", 0.5813], ["O", "6i", 0.1692, 0.8308, 0.1964]], "relaxed_in": "r²SCAN+U+rVV10 (U = 2.3 eV on Co)", "starting_structure": "a guess, made by putting other elements into another crystal's structure, and relaxing or resizing it with learned potentials"}, "ground_state": {"method": "r²SCAN+U+rVV10", "program": "our DFT code", "energy_above_hull_meV_per_atom": 0, "magnetic_order": "ferromagnetic", "kind_of_order_is_decided_in_this_method": false}, "notes_on_the_results": {"notes": ["Those differ slightly, which adds to the error of any difference between the runs, and can by itself fail a check.", "No conductivity was calculated, since the Boltzmann equation needs every phonon to be real.", "There are imaginary modes at 3 of the 4 wavevectors that were calculated. The lowest calculated mode is 41i cm⁻¹ at Γ. It has 87% of its kinetic energy on O and 13% on Tc. O moves furthest. So the crystal would distort at 0 K, unless zero-point motion prevents it. Heat can make such a structure stable, which harmonic phonons can't show.", "The remaining notes are on the crystal's structure and ground state.", "The magnetic order is undecided, since the lowest states are too close to rank with confidence.", "The gap depends on the order: in r²SCAN+U+rVV10 and on the same k-points, another state, with opposed spins and no net moment, has a gap that is 0.06 eV wider."]}, "run_times": {"this_property": ["Our DFT code, r²SCAN+U+rVV10 single point (11 atoms, 144 k-points, spin-polarised): 38 s on 4 vCPUs (Intel Xeon).", "Our DFT code, r²SCAN+U+rVV10 single point, 37 runs (spin-polarised): from 16 s (11 atoms, 144 k-points) to 2.4 min (22 atoms, 72 k-points) on 16 vCPUs, summing to 34 min.", "Our DFT code, PBEsol+U single point (11 atoms, 4×4×4 k-mesh, spin-polarised): 9 s on 4 vCPUs (Intel Xeon).", "Our DFT code, PBEsol+U search for the lowest filling of the orbitals, 2 runs (11 atoms, 18 k-points, spin-polarised, light settings): 5 to 67 s each on 4 vCPUs (Intel Xeon).", "Our DFT code, PBEsol+U single point, 3 runs (11 atoms, spin-polarised): from 7 s to 13 s (both of those: 36 k-points, light settings) on 4 vCPUs (Intel Xeon), summing to 28 s.", "Our DFT code, PBEsol+U relaxation, 2 runs (11 atoms, 4×4×4 k-mesh, spin-polarised): 8 s (2 steps) and 18 s (9 steps) on 4 vCPUs (Intel Xeon).", "Our DFT code, PBEsol+U relaxation (11 atoms, 288 k-points, spin-polarised, 2 steps): 10 s on 16 vCPUs (Intel Xeon).", "Our DFT code, PBEsol+U single point with band energies (11 atoms, 288 k-points, bands at 79 k-points, spin-polarised): 10 s on 16 vCPUs (Intel Xeon).", "Our DFT code, PBEsol+U single point with band energies (11 atoms, 288 k-points, bands at 50 k-points, spin-polarised): 35 s on 4 vCPUs (Intel Xeon).", "Our DFT code, PBEsol+U DFPT permittivity and Born charges with their ground state (11 atoms, 5×5×5 k-mesh, further k-points of its own for the field's response, spin-polarised): 36 s on 16 vCPUs (Intel Xeon).", "phonopy, phonon spectrum and thermal properties from given force constants (11 atoms): 4 s on 4 vCPUs (AMD EPYC).", "phonopy, phonon density of states from given force constants (11 atoms): 2 s on 4 vCPUs (AMD EPYC).", "Together these used 9.4 vCPU-hours."]}}